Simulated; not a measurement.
{"fragment": "NH3", "formula": "H3N", "face": "hexagonal MoSi₂(10-11)", "about": "Part of a network of reactions for the thermal atomic layer deposition of MoSi2 on itself. The slab was cut from the crystal at rev-vdW-DF2's lattice (a = 4.612, c = 6.600 Å), and is 6.8 Å thick, with its lowest 45% of atoms held and Si outermost. In rev-vdW-DF2 it had the lowest surface energy, by only 0.7%, of 24 endings of 6 low-index faces that aren't polar, each in its smallest cell, at chemical potentials midway between those of the film's equilibria with its two neighbouring solids. In rev-vdW-DF2's tests of this slab with Cl, CO and an adatom, a finer k-mesh than the energies' moved an energy of adsorption by up to 0.02 eV (1.5%), a wider cell (where the site was the same) by 0.02 eV (1.3%), and more held layers by 0.03 eV (2.0%), where the percentages are of those energies' mean size. The solid MoSi2 of a cycle's reactions is the usual form, against which this one's static energy is +0.028 eV an atom in rev-vdW-DF2. The film is taken to be this form of the crystal, though it may grow in another, or be amorphous.", "method": "Plane-wave PAW DFT. rev-vdW-DF2 made the structures and vibrations, from starts that learned potentials proposed, and r²SCAN+rVV10, optB88-vdW and RPBE are single points on those structures. optB88-vdW is close kin to rev-vdW-DF2, so their agreement shows little, and RPBE has no dispersion, so it binds large fragments too weakly. A star marks what is adsorbed. Each fragment is alone in its cell on a clean face, where a film that grows is crowded and rough. Energies are electronic, with no zero-point energy unless they say so. The slab is Mo18Si42, with its lowest 27 atoms held, in a cell of 1.07 nm² by 22.5 Å, with a dipole correction. Its k-mesh is 2×2 shifted for structures and 3×3 for energies, which are extrapolated from a Gaussian smearing of 0.2 eV. Each energy had a search for lower electronic states. rev-vdW-DF2's also tested for a magnet, and the other methods have spin only where it found one. Free molecules and solids were relaxed in rev-vdW-DF2 too, in cells and meshes of their own, and each method has one cutoff for them and the slab. Atoms count as bonded within 1.22 times the sum of their covalent radii plus 0.1 Å, and hollows of different stacking aren't told apart. Wavenumbers are with the slab held still, so by the reduced mass the stretch of a bond to one of its atoms is too low, by up to about half where that atom is much the lighter.", "search": "The learned potential PET-MAD relaxed 32 starts, which were made by docking it at random sites. It then tried 16 changes to the lowest. Another learned potential relaxed 96 more starts. DFT relaxed 2 of the proposed structures.", "known_errors": ["Against 9 binding energies of H, O and small molecules on Ru, Rh and Ir, derived from measurements, the mean absolute error was 0.33 eV (29% of the mean size) in rev-vdW-DF2, 0.49 (43%) in r²SCAN+rVV10, 0.33 (29%) in optB88-vdW and 0.29 (25%) in RPBE. In rev-vdW-DF2, all of them were too strong. RPBE's error is mostly that of NH₃ and two alkanes, which it binds too weakly or not at all. In rev-vdW-DF2, 7 differences between them of over 0.2 eV (0.61 on average) were 25% off, and 100% had the right sign. So rev-vdW-DF2 missed our pass mark (0.2 eV and 25%, with differences under 50% off and 85% right in sign). Trends between faces are barely tested. No measured case had a halogen, a precursor or a large ligand, or was on Mo or a compound.", "A random 75 early fragments were searched again, about three times as hard and from another seed. In rev-vdW-DF2 that found a state over 0.1 eV lower (3% of a mean formation energy) in 6 of them, by at most 0.8 eV. The larger ones among them had had about 50 to 65 starts on PET-MAD, where later ones have 112."], "adsorption_energy_eV": {"reaction": "NH3(g) → NH3*", "rev-vdW-DF2": -0.95, "r²SCAN+rVV10": -1.1, "optB88-vdW": -0.91, "RPBE": -0.49, "range": "0.61 eV, 71% of their mean size (0.19 eV without RPBE)", "signs": "agree"}, "desorption": {"about": "Whole, by detailed balance with an ideal gas, assuming that every collision sticks with no barrier, on 15 sites a nm². It may react sooner. The adsorbate's atoms vibrate harmonically on a rigid slab, with imaginary modes and those under 50 cm⁻¹ raised to that, which understates the entropy of what is loosely bound.", "°C": [200, 300, 400], "rev-vdW-DF2_zero_point_change_on_adsorbing_eV": 0.12, "free_energy_of_adsorption_at_10_Pa_eV": {"rev-vdW-DF2": [0.25, 0.48, 0.71], "r²SCAN+rVV10": [0.1, 0.33, 0.56], "optB88-vdW": [0.29, 0.52, 0.75], "RPBE": [0.71, 0.94, 1.17]}, "log10_rate_constant_per_s": {"rev-vdW-DF2": [7.0, 8.5, 9.5], "r²SCAN+rVV10": [5.4, 7.2, 8.4], "optB88-vdW": [7.3, 8.8, 9.8], "RPBE": [11.8, 12.5, 13.0], "range": [6.4, 5.3, 4.6], "range_without_RPBE": [1.9, 1.6, 1.4]}}, "in_rev-vdW-DF2": {"bonded": "N to 1 Si", "bonds_to_the_slab_Å": {"N1–Si(s)": [1.99]}, "own_bonds_Å": {"N1–H2": 1.03, "N1–H3": 1.03, "N1–H4": 1.03}, "bader_charge_e": -0.01, "bader_charges_e": {"N1": -1.23, "H2": 0.41, "H3": 0.41, "H4": 0.4}, "work_function_eV": {"clean": 5.07, "with_it": 4.24}, "largest_move_of_a_slab_atom_Å": 0.09, "wavenumbers_cm-1": "107 158 206 330 709 718 1232 1539 1554 3217 3330 3390", "structure_Å": "N1 0.00 0.00 1.35; H2 0.94 -0.34 1.60; H3 -0.03 1.03 1.45; H4 -0.70 -0.41 1.99; Si(s) -0.42 -0.41 -0.55"}, "run_times": ["a search for a fragment's poses with the learned potential PET-MAD (64 atoms): 87 s on 16 vCPUs (Intel Xeon).", "relaxations with a learned potential, and not DFT (64 atoms): 4 s on one shared H100.", "rev-vdW-DF2 relaxation of a slab, 3 runs (60 to 64 atoms): 35 to 240 s each on 16 vCPUs (AMD EPYC, Intel Xeon).", "rev-vdW-DF2 single point on a slab, with a search for lower electronic states, 3 runs (60 to 64 atoms): 17 to 426 s each on 16 vCPUs (AMD EPYC, Intel Xeon).", "r²SCAN+rVV10 single point on a slab, with a search for lower electronic states, 2 runs (60 to 64 atoms): 61 s each on 16 vCPUs (AMD EPYC).", "optB88-vdW single point on a slab, with a search for lower electronic states, 2 runs (60 to 64 atoms): 36 to 101 s each on 16 vCPUs (Intel Xeon).", "RPBE single point on a slab, with a search for lower electronic states, 2 runs (60 to 64 atoms): 26 to 34 s each on 16 vCPUs (AMD EPYC, Intel Xeon).", "rev-vdW-DF2 force constants of an adsorbate by finite differences in the DFT code (64 atoms): 310 s on 16 vCPUs (AMD EPYC)."]}